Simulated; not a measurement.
{"formula": "SrCa14Mg", "space_group": "P4/mmm", "property": "Bader charges", "method": {"name": "r²SCAN, with Bader's analysis of the density", "program": "our DFT code", "known_error": "In our tests on over 100 crystals, our DFT code's and VASP's mean charges of an element differed by 0.01 e in the median, and by about 0.3 e at most, in perchlorates, where our DFT code's match a calculation with all the electrons."}, "notes": ["Sites are numbered by element in the order of the structure's list, and are given only where an element's atoms differ by 0.05 e or more.", "A Bader charge is not an oxidation state: in a salt it's usually smaller, and in an alloy it also counts how the atoms share the space.", "Our own script averages the atoms' charges, and gives any maximum of the density on a bond between two like atoms of a non-metal or metalloid to those atoms.", "Electrons between the atoms, as in an electride, count as an atom's unless the density has a maximum there."], "values": {"mean_charges_e": {"Sr": 0.66, "Ca": 0.09, "Mg": -1.88}, "charges_of_unlike_sites_e": {"Ca1": 0.17, "Ca2": -0.98, "Ca3": 0.53, "Ca4": -1.18, "Ca5": 0.41}, "mean_basin_volumes_Å3": {"Sr": 34.4, "Ca": 41.2, "Mg": 66.7}}, "structure": {"cell": {"a": 7.897, "c": 10.873}, "sites": [["Sr", "1a", 0, 0, 0], ["Ca", "1b", 0, 0, 0.5], ["Ca", "1d", 0.5, 0.5, 0.5], ["Ca", "2e", 0, 0.5, 0.5], ["Ca", "2f", 0, 0.5, 0], ["Ca", "8r", 0.2576, 0.2576, 0.2456], ["Mg", "1c", 0.5, 0.5, 0]], "relaxed_in": "r²SCAN", "starting_structure": "a calculated one from the Alexandria database"}, "ground_state": {"method": "r²SCAN", "program": "our DFT code", "energy_above_hull_meV_per_atom": 32, "magnetic_order": "none"}, "run_times": {"this_property": ["Our DFT code, r²SCAN single point with Bader charges (16 atoms, 360 k-points): 23 s on 16 vCPUs (AMD EPYC)."]}}